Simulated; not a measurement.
{"material": "Pd(111) on Li₃PO₄(110) (lithiophosphate structure)", "family": "metal films on oxides and halides", "design": {"metal": "Pd(111)", "substrate": "Li3PO4(110)"}, "interface": "Pd(111) on Li₃PO₄(110) (lithiophosphate structure)", "metal_structure": "fcc", "model": "A clean film on a clean face, at 0 K. It is strained to a common cell with at least six of its atoms to a layer, and never to a smaller one or a multiple of that, even where the two lattices match, so it usually meets the face at many different sites. The work of adhesion is the work to part them, or twice the metal's surface energy if that is less. The contact angle follows from it by the Young–Dupré equation.", "method": "r²SCAN+rVV10 with PAW at 450 eV, in the DFT code. The learned potential PET-MAD searched for the face's reconstruction and the film's placing, and DFT relaxed the lowest that it found, with the ceramic's lower half held and the film's outer layers rigid. There is no dipole correction. Each material's crystal and surface energy, and an insulator's band edges, were calculated once beforehand, and aren't among this design's timed runs.", "check_against_measurements": {"summary": "The work of adhesion was compared with published wetting, mostly read at second hand (Harding 1970, Ogino 1973, Li 1992, Gladkikh 2015, and others). Nearly all is of liquid drops, whose works were divided by 0.78, the median ratio of the liquids' measured tensions to the calculated surface energies. On 46 pairs, changes were 0.73 J/m² off, against 0.84 for predicting none, but changes of substrate alone were no better than predicting none, and Fe, Co and Ni on silica came out about 1 J/m² too low. So the least change is supported only for a change of metal. A single contact angle, fitted to all pairs, does better, at 0.60. Pairs that reacted in the laboratory were left out, though some are allowed here, such as Ti on MgO. The angle was not scored, and the height and the barrier are unchecked. Three pairs that were found later, on Y₂O₃ and BaTiO₃, were missed by 0.4 to 0.6 J/m², and leave those figures nearly as they are. Only 16 of the listed crystals were compared, so the rest are unchecked, as are films of Sb, Bi and compounds.", "properties": {"work of adhesion": {"bar": "missed, with an error in a change of 0.73 J/m² where at most 0.45 was allowed, and 73% of signs right where 80% were needed", "least_change_taken_as_resolved": "0.8 J/m²"}}, "failed": {"a work of adhesion's change between two substrates": "an error in a change of 0.68 J/m², against a bar of 0.45 and 0.60 for predicting no change"}}, "work_of_adhesion_J_per_m2": 0.65, "work_to_part_J_per_m2": 0.65, "work_to_part_before_sides_relax_J_per_m2": 0.71, "work_to_part_by_PET_MAD_J_per_m2": 0.38, "given_back_as_sides_relax_J_per_m2": {"film": 0.01, "ceramic": 0.04}, "contact_angle_degrees": 131, "metal_surface_energy_J_per_m2": 1.89, "ceramic_surface_energy_mean_of_both_faces_J_per_m2": 0.68, "first_layer_above_highest_ceramic_atom_angstrom": 2.25, "first_layer_to_nearest_ceramic_atom": {"Pd–Li": {"least_angstrom": 2.67, "mean_angstrom": 2.93, "film_atoms": 6, "film_atoms_near_the_least": 4, "near_means_within_angstrom": 0.35}, "Pd–O": {"least_angstrom": 2.24, "mean_angstrom": 3.06, "film_atoms": 6, "film_atoms_near_the_least": 1, "near_means_within_angstrom": 0.35}, "Pd–P": {"least_angstrom": 3.52, "mean_angstrom": 4.0, "film_atoms": 6, "film_atoms_near_the_least": 3, "near_means_within_angstrom": 0.35}}, "in_the_top_angstrom_of_a_cell_of_the_bare_face": "3 Li and 3 O", "area_angstrom2": 38.4, "film_principal_strains": [0.01, -0.0336], "angle_as_laid_between_film_shortest_in_plane_bond_and_face_shortest_repeat_degrees": 28.9, "k_mesh": [5, 3, 1], "electron_barrier_with_HSE06_edges_eV": 5.07, "ceramic_HSE06_gap_on_its_mesh_eV": 8.09, "barrier_range_over_the_middle_atoms_eV": 0.2, "barrier_definition": "The bulk's HSE06 conduction edge, lined up on the electrostatic potential at the slab's middle atoms, less the slab's r²SCAN+rVV10 Fermi level. The range is the span of those atoms' line-ups. That span is between single sites of a thin, relaxed slab, and isn't the mean's error. In 173 test designs the innermost atoms alone moved the mean by at most about 0.25 eV.", "bulk_HSE06_and_r2SCAN_edges_seconds_on_16_CPUs": 37, "crystals": ["Li₃PO₄ is indexed in Pmn21, with a = 6.056 Å, b = 5.193 Å, c = 4.814 Å, as DFT relaxed it. It started from the Crystallography Open Database's entry 9012500, which PET-MAD relaxed first."], "structure_relaxed_by_PET_MAD": {"cell_angstrom": [[0.0, 4.814, 0.0], [-7.978, 0.0, 0.0], [0.0, 0.0, 30.866]], "elements": ["Li", "O", "Li", "O", "Li", "O", "P", "O", "O", "P", "O", "Li", "O", "Li", "O", "Li", "Li", "O", "Li", "O", "Li", "O", "P", "O", "O", "P", "O", "Li", "O", "Li", "O", "Li", "Li", "O", "Li", "O", "Li", "O", "P", "O", "O", "P", "O", "Li", "O", "Li", "O", "Li", "Pd", "Pd", "Pd", "Pd", "Pd", "Pd", "Pd", "Pd", "Pd", "Pd", "Pd", "Pd", "Pd", "Pd", "Pd", "Pd", "Pd", "Pd", "Pd", "Pd", "Pd", "Pd", "Pd", "Pd"], "positions_angstrom": [[-0.429, 2.362, 5.5], [-0.697, 0.496, 5.542], [-6.888, 4.764, 5.764], [-6.638, 2.904, 5.896], [-3.347, 2.373, 6.387], [-3.081, 0.528, 6.429], [-1.663, 4.804, 6.629], [-1.699, 3.248, 6.589], [-6.134, 0.833, 7.226], [-6.155, 2.376, 7.259], [-4.726, 2.889, 7.559], [-4.468, 0.008, 7.633], [-1.143, 0.432, 8.03], [-1.027, 2.416, 8.252], [-7.118, 2.849, 8.376], [-7.283, 0.006, 8.583], [-3.927, 2.405, 9.32], [-4.097, 0.448, 9.508], [-2.206, 4.809, 9.596], [-2.061, 2.87, 9.834], [-6.733, 2.399, 10.225], [-6.485, 0.468, 10.342], [-5.052, 4.768, 10.616], [-5.071, 3.226, 10.638], [-1.558, 0.819, 11.187], [-1.575, 2.36, 11.214], [-0.142, 2.874, 11.487], [-7.875, 4.804, 11.599], [-4.566, 0.465, 11.995], [-4.406, 2.401, 12.224], [-2.527, 2.852, 12.326], [-2.699, 4.816, 12.529], [-7.319, 2.415, 13.25], [-7.488, 0.444, 13.433], [-5.583, 0.01, 13.57], [-5.447, 2.856, 13.804], [-2.149, 2.423, 14.213], [-1.903, 0.484, 14.293], [-0.466, 4.789, 14.56], [-0.484, 3.246, 14.598], [-4.887, 0.848, 15.22], [-4.928, 2.394, 15.191], [-3.533, 2.953, 15.461], [-3.208, 4.812, 15.636], [-7.928, 0.519, 15.905], [-7.803, 2.383, 16.138], [-5.953, 2.912, 16.246], [-6.164, 4.805, 16.308], [-4.677, 5.332, 18.563], [-3.349, 2.938, 18.491], [-7.389, 5.34, 18.584], [-6.01, 2.904, 18.492], [-10.014, 5.36, 18.542], [-8.708, 2.965, 18.612], [-4.697, 2.092, 20.832], [-3.368, 4.488, 20.838], [-7.348, 2.098, 20.847], [-6.029, 4.491, 20.83], [-10.027, 2.087, 20.857], [-8.691, 4.508, 20.883], [-4.699, 3.649, 23.119], [-3.369, 1.242, 23.119], [-7.358, 3.649, 23.119], [-6.028, 1.242, 23.119], [-10.018, 3.649, 23.119], [-8.688, 1.242, 23.119], [-4.699, 5.254, 25.366], [-3.369, 2.847, 25.366], [-7.358, 5.254, 25.366], [-6.028, 2.847, 25.366], [-10.017, 5.254, 25.366], [-8.688, 2.847, 25.366]]}, "structure_relaxed_by_DFT": {"cell_angstrom": [[0.0, 4.814, 0.0], [-7.978, 0.0, 0.0], [0.0, 0.0, 30.866]], "elements": ["Li", "O", "Li", "O", "Li", "O", "P", "O", "O", "P", "O", "Li", "O", "Li", "O", "Li", "Li", "O", "Li", "O", "Li", "O", "P", "O", "O", "P", "O", "Li", "O", "Li", "O", "Li", "Li", "O", "Li", "O", "Li", "O", "P", "O", "O", "P", "O", "Li", "O", "Li", "O", "Li", "Pd", "Pd", "Pd", "Pd", "Pd", "Pd", "Pd", "Pd", "Pd", "Pd", "Pd", "Pd", "Pd", "Pd", "Pd", "Pd", "Pd", "Pd", "Pd", "Pd", "Pd", "Pd", "Pd", "Pd"], "positions_angstrom": [[-0.429, 2.362, 5.5], [-0.697, 0.496, 5.542], [-6.888, 4.764, 5.764], [-6.638, 2.904, 5.896], [-3.347, 2.373, 6.387], [-3.081, 0.528, 6.429], [-1.663, 4.804, 6.629], [-1.699, 3.248, 6.589], [-6.134, 0.833, 7.226], [-6.155, 2.376, 7.259], [-4.726, 2.889, 7.559], [-4.468, 0.008, 7.633], [-1.143, 0.432, 8.03], [-1.027, 2.416, 8.252], [-7.118, 2.849, 8.376], [-7.283, 0.006, 8.583], [-3.927, 2.405, 9.32], [-4.097, 0.448, 9.508], [-2.206, 4.809, 9.596], [-2.061, 2.87, 9.834], [-6.733, 2.399, 10.225], [-6.485, 0.468, 10.342], [-5.052, 4.768, 10.616], [-5.071, 3.226, 10.638], [-1.558, 0.818, 11.193], [-1.574, 2.361, 11.212], [-0.141, 2.875, 11.488], [-7.874, 4.804, 11.592], [-4.564, 0.467, 11.996], [-4.402, 2.401, 12.215], [-2.524, 2.856, 12.329], [-2.699, 4.815, 12.528], [-7.31, 2.412, 13.238], [-7.479, 0.442, 13.431], [-5.577, 0.013, 13.56], [-5.436, 2.863, 13.798], [-2.142, 2.422, 14.211], [-1.89, 0.484, 14.298], [-0.454, 4.785, 14.558], [-0.472, 3.242, 14.594], [-4.878, 0.85, 15.204], [-4.919, 2.396, 15.182], [-3.524, 2.953, 15.46], [-3.208, 4.816, 15.619], [-7.907, 0.516, 15.901], [-7.787, 2.377, 16.118], [-5.948, 2.912, 16.235], [-6.145, 4.805, 16.289], [-4.691, 5.392, 18.562], [-3.361, 2.991, 18.489], [-7.397, 5.391, 18.57], [-6.017, 2.965, 18.473], [-10.026, 5.401, 18.537], [-8.71, 3.001, 18.595], [-4.702, 2.092, 20.813], [-3.371, 4.484, 20.816], [-7.352, 2.096, 20.818], [-6.036, 4.482, 20.8], [-10.03, 2.087, 20.83], [-8.696, 4.509, 20.854], [-4.7, 3.618, 23.084], [-3.37, 1.211, 23.084], [-7.359, 3.618, 23.084], [-6.03, 1.211, 23.084], [-10.019, 3.618, 23.084], [-8.689, 1.211, 23.084], [-4.7, 5.222, 25.33], [-3.37, 2.815, 25.33], [-7.359, 5.222, 25.33], [-6.03, 2.815, 25.33], [-10.019, 5.222, 25.33], [-8.689, 2.815, 25.33]]}, "run_times": ["search of a film's placings with PET-MAD (72 atoms): 57 s on 16 vCPUs (AMD EPYC).", "r²SCAN+rVV10 relaxation of a slab, 5 runs (24 to 72 atoms): 25 to 110 s each on 16 vCPUs (AMD EPYC, Intel Xeon).", "r²SCAN+rVV10 levels of a slab (72 atoms): 36 s on 16 vCPUs (AMD EPYC)."]}